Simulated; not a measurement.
{"formula": "BaHgMnBr4", "space_group": "P2_1/m", "property": "effective masses", "method": {"name": "r²SCAN+U+rVV10 without spin–orbit coupling or phonons, as the bare bands' conductivity masses, averaged over each edge's carriers at 300 K", "program": "The DFT code and BoltzTraP2 26.3.1"}, "notes": ["The layers lie in the ab plane.", "A carrier's mass is the harmonic mean over directions.", "The distance to the next band is the least at one k-point, among the states within 0.1 eV of the edge.", "The masses are averaged over magnetic domains.", "Spin–orbit coupling on its heavy atoms can change the masses markedly.", "The moments are held in their order, which a real crystal may have lost at 300 K. Another order, even of nearly the same energy, can halve or double a heavy mass.", "These masses can depend strongly on the U, and with the same U two codes differed by a quarter in one of our tests. Real carriers in such a crystal may hop as small polarons, which are left out.", "The remaining notes are on the crystal's structure and ground state.", "In our tests on five chlorides and bromides, the gap in r²SCAN with a U was up to 1.5 eV too narrow.", "r²SCAN+U+rVV10 can choose the wrong magnetic order, or give one to a crystal that really has none."], "caution": "Some of these results are doubtful; see the notes after them.", "values": {"electron_mass_mₑ": 1.9, "electron_masses_by_direction_mₑ": {"at 8° from [10−1]": 1.2, "at 5° from [101]": 1.9, "along b": 4.6}, "electron_mass_within_layers_mₑ": 2.1, "electron_density_of_states_mass_mₑ": 1.7, "effective_density_of_conduction_states_at_300_K_per_cm3": 5.7e+19, "distance_to_the_next_conduction_band_of_its_spin_eV": 0.09, "hole_mass_mₑ": 3.6, "hole_masses_by_direction_mₑ": {"along c": 2.0, "along b": 3.4, "normal to the bc plane": 25}, "hole_mass_within_layers_mₑ": 5.3, "hole_density_of_states_mass_mₑ": 6.6, "effective_density_of_valence_states_at_300_K_per_cm3": 4.2e+20, "distance_to_the_next_valence_band_of_its_spin_eV": 0.0}, "structure": {"cell": {"a": 7.348, "b": 7.393, "c": 9.195, "beta": 107.22}, "sites": [["Ba", "2e", 0.2032, 0.25, 0.461], ["Hg", "2e", 0.63, 0.25, 0.9108], ["Mn", "2e", 0.6302, 0.25, 0.2365], ["Br", "2e", 0.2793, 0.25, 0.136], ["Br", "2e", 0.6611, 0.25, 0.5343], ["Br", "4f", 0.139, 0.01, 0.7403]], "relaxed_in": "r²SCAN+U+rVV10 (U = 1.7 eV on Mn)", "starting_structure": "a calculated one from the Alexandria database"}, "ground_state": {"method": "r²SCAN+U+rVV10", "program": "dft", "energy_above_hull_meV_per_atom": 129, "magnetic_order": "antiferromagnetic"}, "notes_on_the_results": {"notes": ["The magnetic cell is twice as large as the crystal's primitive cell. That folds the bands, so the next band can be the same one, brought from another wavevector.", "The remaining notes are on the crystal's structure and ground state.", "The crystal's relaxation moved far from the starting structure."], "on_the_method": {"known_error": "We have no test on magnets or on bands as narrow as its holes', whose masses depend strongly on the functional and the U, and whose real carriers often hop as small polarons."}}, "run_times": {"this_property": ["r²SCAN+U+rVV10 single point with band energies, 10 runs (28 atoms, 48 k-points, spin-polarised): from 48 s (bands at 1 k-point) to 8.8 min (bands at 160 k-points) on 16 vCPUs (Intel Xeon), summing to 54 min.", "BoltzTraP2, band interpolation and Boltzmann transport (28 atoms, 22 bands, 550 irreducible k-points): 9 s on 4 vCPUs (AMD EPYC).", "Together these used 14 vCPU-hours."]}}